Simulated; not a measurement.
{"formula": "CoRuGa2", "space_group": "P4/mmm", "property": "relaxed structure and formation energy", "method": {"name": "r²SCAN", "program": "dft", "known_error": "On magnetic metals in our tests, it missed measured formation enthalpies by 0.08 eV per atom and volumes by 2% on average. Its competing phases and elements may have used any of our builds. Put on one zero, their energies agreed within 0.13 meV per atom in nine of ten, but about one magnetic run in fifty ended in another state."}, "notes": ["A learned potential took the relaxation's first steps, and DFT finished it. No distortion of lower symmetry was looked for, except any that an order of spins or orbitals brings, so the crystal may be unstable against one.", "The hull is built from a list of measured and predicted phases of these elements, in the same method. Most of those were relaxed by a learned potential and then loosely by DFT, which in a few left the potential's cell as it was.", "In our tests the cohesive energies of 22 transition metals missed by 0.4 eV per atom on average, and a compound carries its elements' errors in proportion.", "The states at the Fermi level are averaged over about 0.1 eV.", "The formation energy is relative to ferromagnetic fcc Co (lower in r²SCAN than its usual form), hcp Ru and α-Ga.", "r²SCAN puts the magnetic metals Cr, Fe and Co too low in energy beside many of their compounds, so one that has been made can seem unstable, most of all where that element is among its competing phases. In our tests, the formation energies of CoSb, Co₂P, Zr₂Co, HfCo₂, FeGe, FeSi and Cr₃Si lay about 0.1 to 0.2 eV per atom above measured ones, but those of Pt's alloys with Cr or Fe (CrPt₃, FePt, FePt₃ and Fe₃Pt) lay about as far below.", "r²SCAN can give a metal moments that are too large, or that the real one lacks, and can choose the wrong order."], "values": {"formation_energy_eV_per_atom": -0.272, "energy_above_hull_meV_per_atom": 57, "cohesive_energy_eV_per_atom": 4.45, "band_gap_eV": 0.0, "states_at_fermi_level_per_eV_per_atom": 0.29, "unenhanced_sommerfeld_coefficient_mJ_per_K2_per_mol_of_atoms": 0.68, "density_g_per_cm3": 9.77, "volume_Å3_per_atom": 12.73, "magnetic_order": "antiferromagnetic", "kind_of_order_is_decided_in_this_method": true, "net_moment_μB_per_formula_unit": 0.0, "dimensions_of_bonding": 3, "is_polar": false, "nearest_neighbours_Å": {"Co–Ga": 2.55, "Ru–Ga": 2.55}, "neighbours": {"Co": "8 Ga at 2.55 Å and 4 Ru at 2.91 Å", "Ru": "8 Ga at 2.55 Å, 4 Co at 2.91 Å and 2 Ru at 3.01 Å", "Ga": "4 Co at 2.55 Å, 4 Ru at 2.55 Å and 4 Ga at 2.91 Å"}, "shortest_distances_of_other_pairs_Å": {"Co–Co": 3.01}, "lowest_mixture_of_other_formulas": [{"formula": "RuGa2", "space_group": "Fddd", "share_of_atoms": 0.75, "formation_energy_eV_per_atom": -0.439, "structure_is_from": "the Materials Project"}, {"formula": "Co", "share_of_atoms": 0.25}], "energy_above_that_mixture_meV_per_atom": 57}, "structure": {"cell": {"a": 4.114, "c": 3.007}, "sites": [["Co", "1a", 0, 0, 0], ["Ru", "1c", 0.5, 0.5, 0], ["Ga", "2e", 0, 0.5, 0.5]], "relaxed_in": "r²SCAN", "before_relaxation": {"source": "a calculated one from the Open Quantum Materials Database", "space_group": "P4/mmm", "cell": {"a": 4.152, "c": 3.002}, "sites": [["Co", "1a", 0, 0, 0], ["Ru", "1c", 0.5, 0.5, 0], ["Ga", "2e", 0, 0.5, 0.5]]}}, "notes_on_the_results": {"notes": ["Another structure of this formula, one from the Materials Project in space group Fm-3m, lies 5 meV per atom above the crystal, which counts as a tie, and has nearly the same volume."]}, "run_times": {"relaxation_and_ground_state": ["The learned potential PET-OMat, first guess at the structure, which DFT may not use (4 atoms): 8 s on 4 vCPUs (AMD EPYC).", "r²SCAN single point, 12 runs: from 5 s (4 atoms, 576 k-points, light settings) to 29 s (16 atoms, 144 k-points, spin-polarised, light settings) on 4 vCPUs (AMD EPYC), summing to 3.0 min.", "r²SCAN single point (8 atoms, 864 k-points, spin-polarised): 14 s on 16 vCPUs (AMD EPYC).", "r²SCAN relaxation (4 atoms, 700 k-points, spin-polarised, 5 steps): 16 s on 4 vCPUs (AMD EPYC).", "r²SCAN relaxation, 3 runs (spin-polarised): from 14 s (4 atoms, 4,312 k-points, 4 steps) to 16 s (8 atoms, 864 k-points, 4 steps) on 16 vCPUs (AMD EPYC), summing to 45 s.", "r²SCAN single point with band energies (8 atoms, 864 k-points, bands at 350 k-points, spin-polarised): 23 s on 16 vCPUs (AMD EPYC).", "Together these used 36 vCPU-minutes."]}}